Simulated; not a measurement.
{"formula": "NbZn3", "space_group": "Pm-3m", "property": "relaxed structure and formation energy", "method": {"name": "r²SCAN", "program": "dft", "known_error": "On alloys and other crystals with few anions or none in our tests, it missed measured formation enthalpies by 0.05 eV per atom and volumes by 1.5% on average."}, "notes": ["A learned potential took the relaxation's first steps, and DFT finished it. No distortion of lower symmetry was looked for, except any that an order of spins or orbitals brings, so the crystal may be unstable against one.", "The hull is built from a list of measured and predicted phases of these elements, in the same method. Most of those were relaxed by a learned potential and then loosely by DFT, which in a few left the potential's cell as it was.", "In our tests the cohesive energies of 22 transition metals missed by 0.4 eV per atom on average, and a compound carries its elements' errors in proportion.", "The states at the Fermi level are averaged over about 0.1 eV.", "The formation energy is relative to bcc Nb and hcp Zn."], "values": {"formation_energy_eV_per_atom": -0.203, "energy_above_hull_meV_per_atom": 0, "cohesive_energy_eV_per_atom": 2.91, "band_gap_eV": 0.0, "states_at_fermi_level_per_eV_per_atom": 0.32, "unenhanced_sommerfeld_coefficient_mJ_per_K2_per_mol_of_atoms": 0.76, "density_g_per_cm3": 8.08, "volume_Å3_per_atom": 14.84, "magnetic_order": "none", "dimensions_of_bonding": 3, "is_polar": false, "nearest_neighbours_Å": {"Nb–Zn": 2.76}, "neighbours": {"Nb": "12 Zn at 2.76 Å [cuboctahedron]", "Zn": "4 Nb at 2.76 Å and 8 Zn at 2.76 Å [cuboctahedron]"}, "shortest_distances_of_other_pairs_Å": {"Nb–Nb": 3.9}, "lowest_mixture_of_other_formulas": [{"formula": "NbZn2", "space_group": "P6_3/mmc", "share_of_atoms": 0.696, "formation_energy_eV_per_atom": -0.232, "structure_is_from": "the Materials Project"}, {"formula": "NbZn16", "space_group": "Cmcm", "share_of_atoms": 0.304, "formation_energy_eV_per_atom": -0.055, "structure_is_from": "the Materials Project"}], "energy_above_that_mixture_meV_per_atom": -25}, "measured": ["Measured at an unlisted temperature: a = 3.934 Å (Acta Crystallographica 13, 743, 1960; COD 2310977). The relaxed volume is 2.5% smaller.", "Measured: volume 15.22 Å³/atom (diffraction)."], "structure": {"cell": {"a": 3.901}, "sites": [["Nb", "1a", 0, 0, 0], ["Zn", "3c", 0, 0.5, 0.5]], "relaxed_in": "r²SCAN", "before_relaxation": {"source": "a measured one from the Crystallography Open Database", "space_group": "Pm-3m", "cell": {"a": 3.934}, "sites": [["Nb", "1a", 0, 0, 0], ["Zn", "3c", 0, 0.5, 0.5]]}}, "notes_on_the_results": {"notes": ["Learned potentials relaxed some other structures of this formula and put them higher, and DFT didn't calculate them. The nearest is in space group R-3m, and is estimated to lie about 75 meV per atom higher.", "The relaxed crystal is itself among the listed phases, one from the Materials Project, and the Materials Project or the COD lists a sample in its space group.", "No lower state came from starting with parallel or opposed spins."]}, "run_times": {"relaxation_and_ground_state": ["r²SCAN single point, 10 runs: from 1 s (4 atoms, 9×9×9 k-mesh, light settings) to 55 s (8 atoms, 432 k-points, spin-polarised, light settings) on 4 vCPUs, summing to 93 s.", "r²SCAN relaxation, 2 runs (4 atoms): 5 s (686 k-points, 4 steps) and 7 s (3,456 k-points, 2 steps) on 4 vCPUs (AMD EPYC).", "r²SCAN single point with band energies (4 atoms, 686 k-points, bands at 140 k-points): 3 s on 4 vCPUs (AMD EPYC).", "Together these used 7.2 vCPU-minutes."]}}